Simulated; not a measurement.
{"formula": "PbFeO(BO3)", "space_group": "Pnma", "property": "electric field gradients and quadrupole couplings", "method": {"name": "r²SCAN+U (U = 2.5 eV on Fe)", "program": "dft", "known_error": "In our tests on 74 crystals, none a known magnet or with a U, 83 quadrupole couplings lay typically 10% from the measured ones, but small ones can be far off, and in four salts with nearly degenerate d orbitals Fe's Mössbauer splittings were mostly 1.6 to 3 times too large."}, "notes": ["The gradients are for atoms at rest. Vzz is the tensor's principal value of largest size. A coupling is the size of eQVzz/h, for the isotope's tabulated quadrupole moment Q (Stone, IAEA, INDC(NDS)-0833, 2021). A site's number counts its element's sites in the structure's order.", "Spin–orbit coupling is left out, which can move the gradients at and beside Pb. In our tests it moved some heavy elements' by next to nothing, and Bi's in Bi₂Se₃ by over half.", "We haven't compared a gradient at Pb with measurement, so the known error doesn't cover it.", "The gradients are those of the magnetic state, whose order, uneven filling of the orbitals or slight distortion can give a site a gradient or an asymmetry that the structure's symmetry forbids. Where it makes a site's atoms differ, the largest is given. An NQR line leaves out the hyperfine field of that order, which would split it.", "The remaining notes are on the crystal's structure and ground state.", "In our tests on oxides, the gap in r²SCAN with a U missed measured ones by 0.5 eV on average, and was about as often too wide as too narrow.", "r²SCAN+U can choose the wrong magnetic order, or give one to a crystal that really has none."], "caution": "Some of these results are doubtful; see the notes after them.", "values": {"sites": {"Pb": {"Vzz_1e21_V_per_m2": 20.6, "asymmetry": 0.92}, "Fe": {"Vzz_1e21_V_per_m2": -8.36, "asymmetry": 0.6}, "B": {"Vzz_1e21_V_per_m2": 2.56, "asymmetry": 0.06, "Vzz_axis": "at 88° to its shortest bond (to O)", "isotope": "11B", "quadrupole_coupling_size_MHz": 2.51, "highest_NQR_line_MHz": 1.26}, "O1": {"Vzz_1e21_V_per_m2": 5.54, "asymmetry": 0.06, "isotope": "17O", "quadrupole_coupling_size_MHz": 3.43, "highest_NQR_line_MHz": 1.03}, "O2": {"Vzz_1e21_V_per_m2": 0.87, "asymmetry": 0.26, "isotope": "17O", "quadrupole_coupling_size_MHz": 0.536, "highest_NQR_line_MHz": 0.159}, "O3": {"Vzz_1e21_V_per_m2": -5.3, "asymmetry": 1.0, "isotope": "17O", "quadrupole_coupling_size_MHz": 3.28, "highest_NQR_line_MHz": 0.868}}}, "structure": {"cell": {"a": 7.125, "b": 6.01, "c": 8.301}, "sites": [["Pb", "4c", 0.0704, 0.25, 0.3584], ["Fe", "4a", 0, 0, 0], ["B", "4c", 0.2801, 0.25, 0.7677], ["O", "4c", 0.1802, 0.25, 0.9098], ["O", "4c", 0.3981, 0.25, 0.382], ["O", "8d", 0.168, 0.5513, 0.1969]], "relaxed_in": "r²SCAN+U (U = 2.5 eV on Fe)", "starting_structure": "a measured one from the Crystallography Open Database"}, "ground_state": {"method": "r²SCAN+U", "program": "dft", "energy_above_hull_meV_per_atom": 0, "magnetic_order": "antiferromagnetic"}, "notes_on_the_results": {"notes": ["Among the atoms of B, Vzz lies along 2 different directions.", "By Löwdin's projections, B's p orbital along the axis of Vzz holds 0.55 electrons, and the two across it 0.63 each on average. These counts move charge from anions to cations, so they compare only between sites with like neighbours, and to about 0.03 electron. In our tests an imbalance of under 0.2 electron followed the gradient poorly.", "Where the asymmetry is near 1, Vzz's sign and axis say little."]}, "run_times": {"this_property": ["r²SCAN+U single point with electric field gradients (28 atoms, 120 k-points, spin-polarised): 48 s on 16 vCPUs (AMD EPYC).", "r²SCAN+U single point (28 atoms, 120 k-points, spin-polarised): 1.7 min on 16 vCPUs (Intel Xeon).", "Together these used 40 vCPU-minutes."]}}